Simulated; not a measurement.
{"series": "Gases splitting across Sn–O in amorphous SnO₂", "what_changes": "the gas", "about": "These values are gathered from the members' own records, and the series may have further members that aren't given here. A pair of members is compared in the methods that have both. The methods disagree on it if two put it in opposite orders, each by more than any stated margin, and it's otherwise too close to tell if one is within that margin. Signs are counted likewise. A percentage is null where the mean size is within the margin. Agreement between methods doesn't show that they're right.", "quantities": [{"quantity": "the lowest top over the free gas, in eV", "methods_and_checks": ["Plane-wave PAW DFT in VASP 6.6.1, at Γ, in periodic amorphous cells with no surface, which a learned potential quenched or annealed and DFT relaxed. The learned potential PET-MAD searched the bonds, and r²SCAN+rVV10 repeated a few. The other methods are single points at its structures. A molecule H–Y splits across a bond M–X, to give M–Y and X–H. It reacts, with no second one to help it, and energies have no zero-point term. A top is a path's highest saddle, and its barrier counts from the lowest minimum found before it, inside the film. A lowest value is among the few bonds that DFT repeated, and a typical one is a mean over about three near the potential's median. Energies over the free gas include the strain of making room in a cell of fixed volume, which a surface would spare, and which can outweigh the bonds' own energies in a dense film or for a large molecule. At a metal, Y usually ends among several cations, of which M is only one and needn't be the nearest, so a film's different bonds can give much the same products. In a silicate X may have no second Si, so that the reaction there cuts no bridge between two Si. These reactions missed our thin check against measurements: the lowest energies of reaction were about 1.1 eV (530%) too low, the measured ones lay between our lowest and typical ones, and one of three orders was wrong. In small molecules all four functionals put such tops about 0.2 eV (15%) under CCSD(T)'s, so their agreement doesn't bound the error. A typical value is also unsure by about 0.2 eV (11 to 27%), from the choice of bonds. In films with a metal, a harder search moved values by up to 0.4 eV (about half their size), and a large molecule's typical ones by far more."], "members": [{"member": "H₂", "note": "M and X stay bonded.", "r²SCAN+rVV10": 0.49, "r²SCAN": 0.6, "rev-vdW-DF2": 0.8, "PBE0-D3(BJ)": 0.32}, {"member": "NH₃", "note": "M and X stay bonded.", "r²SCAN+rVV10": 0.03, "r²SCAN": 0.34, "rev-vdW-DF2": 0.61, "PBE0-D3(BJ)": -0.25}, {"member": "H₂O", "note": "By the potential, the molecule splits at another bond first at 4 of 24 random bonds, so it may have easier ways to react. M and X stay bonded.", "r²SCAN+rVV10": -0.77, "r²SCAN": -0.5, "rev-vdW-DF2": -0.32, "PBE0-D3(BJ)": -0.78}, {"member": "CH₃OH", "note": "Of the 6 bonds studied, the molecule falls apart with no barrier once it's put there at 1 and falls apart from a start with the bond already open at 2. The lowest start from which it falls apart lies about 3.8 eV over the free gas, in r²SCAN+rVV10. By the potential, the molecule splits at another bond first at 5 of 24 random bonds, so it may have easier ways to react. M and X stay bonded.", "r²SCAN+rVV10": 1.08, "r²SCAN": 1.66, "rev-vdW-DF2": 1.33, "PBE0-D3(BJ)": 1.22}, {"member": "HF", "note": "Of the 6 bonds studied, the molecule splits at another bond first at 3 and falls apart with no barrier once it's put there at 3. The lowest start with no barrier lies about 0.3 eV under the free gas, in r²SCAN+rVV10. By the potential, the molecule splits at another bond first at 6 of 24 random bonds, so it may have easier ways to react."}, {"member": "HCl", "note": "Of the 6 bonds studied, the molecule falls apart with no barrier once it's put there at 4 and falls apart from a start with the bond already open at 2. The lowest start from which it falls apart lies about 0.9 eV over the free gas, in r²SCAN+rVV10. By the potential, the molecule splits at another bond first at 5 of 24 random bonds, so it may have easier ways to react."}, {"member": "HBr", "note": "Of the 7 bonds studied, the molecule falls apart from a start with the bond already open at 3, falls apart with no barrier once it's put there at 1 and splits at another bond first at 2. By the potential, the molecule splits at another bond first at 6 of 24 random bonds, so it may have easier ways to react."}], "agreement": {"margin": 0.1, "all methods": {"on_each_member's_sign": {"agree": 3, "disagree": 1}, "on_each_pair's_order": {"agree": 6, "disagree": 0}}, "r²SCAN against r²SCAN+rVV10": {"on_each_member's_sign": {"agree": 3, "disagree": 0, "too_close_to_tell": 1}, "on_each_pair's_order": {"agree": 6, "disagree": 0}, "mean_difference": 0.318, "mean_absolute_difference_as_percent_of_the_mean_size": 53.6, "mean_absolute_difference_in_changes_between_members_as_percent_of_their_mean_size": 24.1}, "rev-vdW-DF2 against r²SCAN+rVV10": {"on_each_member's_sign": {"agree": 3, "disagree": 0, "too_close_to_tell": 1}, "on_each_pair's_order": {"agree": 6, "disagree": 0}, "mean_difference": 0.398, "mean_absolute_difference_as_percent_of_the_mean_size": 67.1, "mean_absolute_difference_in_changes_between_members_as_percent_of_their_mean_size": 18.8}, "PBE0-D3(BJ) against r²SCAN+rVV10": {"on_each_member's_sign": {"agree": 3, "disagree": 0, "too_close_to_tell": 1}, "on_each_pair's_order": {"agree": 6, "disagree": 0}, "mean_difference": -0.08, "mean_absolute_difference_as_percent_of_the_mean_size": 25.3, "mean_absolute_difference_in_changes_between_members_as_percent_of_their_mean_size": 23.6}}}, {"quantity": "the barrier at the bond with the lowest top, in eV", "methods_and_checks": ["Plane-wave PAW DFT in VASP 6.6.1, at Γ, in periodic amorphous cells with no surface, which a learned potential quenched or annealed and DFT relaxed. The learned potential PET-MAD searched the bonds, and r²SCAN+rVV10 repeated a few. The other methods are single points at its structures. A molecule H–Y splits across a bond M–X, to give M–Y and X–H. It reacts, with no second one to help it, and energies have no zero-point term. A top is a path's highest saddle, and its barrier counts from the lowest minimum found before it, inside the film. A lowest value is among the few bonds that DFT repeated, and a typical one is a mean over about three near the potential's median. Energies over the free gas include the strain of making room in a cell of fixed volume, which a surface would spare, and which can outweigh the bonds' own energies in a dense film or for a large molecule. At a metal, Y usually ends among several cations, of which M is only one and needn't be the nearest, so a film's different bonds can give much the same products. In a silicate X may have no second Si, so that the reaction there cuts no bridge between two Si. These reactions missed our thin check against measurements: the lowest energies of reaction were about 1.1 eV (530%) too low, the measured ones lay between our lowest and typical ones, and one of three orders was wrong. In small molecules all four functionals put such tops about 0.2 eV (15%) under CCSD(T)'s, so their agreement doesn't bound the error. A typical value is also unsure by about 0.2 eV (11 to 27%), from the choice of bonds. In films with a metal, a harder search moved values by up to 0.4 eV (about half their size), and a large molecule's typical ones by far more."], "members": [{"member": "H₂", "note": "M and X stay bonded.", "r²SCAN+rVV10": 0.28, "r²SCAN": 0.27, "rev-vdW-DF2": 0.33, "PBE0-D3(BJ)": 0.25}, {"member": "NH₃", "note": "M and X stay bonded.", "r²SCAN+rVV10": 0.47, "r²SCAN": 0.47, "rev-vdW-DF2": 0.5, "PBE0-D3(BJ)": 0.48}, {"member": "H₂O", "note": "By the potential, the molecule splits at another bond first at 4 of 24 random bonds, so it may have easier ways to react. M and X stay bonded.", "r²SCAN+rVV10": 0.03, "r²SCAN": 0.03, "rev-vdW-DF2": 0.02, "PBE0-D3(BJ)": 0.05}, {"member": "CH₃OH", "note": "Of the 6 bonds studied, the molecule falls apart with no barrier once it's put there at 1 and falls apart from a start with the bond already open at 2. By the potential, the molecule splits at another bond first at 5 of 24 random bonds, so it may have easier ways to react. M and X stay bonded.", "r²SCAN+rVV10": 0.64, "r²SCAN": 0.66, "rev-vdW-DF2": 0.45, "PBE0-D3(BJ)": 0.77}, {"member": "HF", "note": "Of the 6 bonds studied, the molecule splits at another bond first at 3 and falls apart with no barrier once it's put there at 3. By the potential, the molecule splits at another bond first at 6 of 24 random bonds, so it may have easier ways to react."}, {"member": "HCl", "note": "Of the 6 bonds studied, the molecule falls apart with no barrier once it's put there at 4 and falls apart from a start with the bond already open at 2. By the potential, the molecule splits at another bond first at 5 of 24 random bonds, so it may have easier ways to react."}, {"member": "HBr", "note": "Of the 7 bonds studied, the molecule falls apart from a start with the bond already open at 3, falls apart with no barrier once it's put there at 1 and splits at another bond first at 2. By the potential, the molecule splits at another bond first at 6 of 24 random bonds, so it may have easier ways to react."}], "agreement": {"margin": 0.1, "all methods": {"on_each_member's_sign": {"agree": 3, "disagree": 0, "too_close_to_tell": 1}, "on_each_pair's_order": {"agree": 5, "disagree": 0, "too_close_to_tell": 1}}, "r²SCAN against r²SCAN+rVV10": {"on_each_member's_sign": {"agree": 3, "disagree": 0, "too_close_to_tell": 1}, "on_each_pair's_order": {"agree": 6, "disagree": 0}, "mean_difference": 0.0025, "mean_absolute_difference_as_percent_of_the_mean_size": 2.1, "mean_absolute_difference_in_changes_between_members_as_percent_of_their_mean_size": 4.5}, "rev-vdW-DF2 against r²SCAN+rVV10": {"on_each_member's_sign": {"agree": 3, "disagree": 0, "too_close_to_tell": 1}, "on_each_pair's_order": {"agree": 5, "disagree": 0, "too_close_to_tell": 1}, "mean_difference": -0.03, "mean_absolute_difference_as_percent_of_the_mean_size": 19.7, "mean_absolute_difference_in_changes_between_members_as_percent_of_their_mean_size": 37.6}, "PBE0-D3(BJ) against r²SCAN+rVV10": {"on_each_member's_sign": {"agree": 3, "disagree": 0, "too_close_to_tell": 1}, "on_each_pair's_order": {"agree": 6, "disagree": 0}, "mean_difference": 0.0325, "mean_absolute_difference_as_percent_of_the_mean_size": 13.4, "mean_absolute_difference_in_changes_between_members_as_percent_of_their_mean_size": 24.3}}}, {"quantity": "the lowest energy of reaction, in eV", "methods_and_checks": ["Plane-wave PAW DFT in VASP 6.6.1, at Γ, in periodic amorphous cells with no surface, which a learned potential quenched or annealed and DFT relaxed. The learned potential PET-MAD searched the bonds, and r²SCAN+rVV10 repeated a few. The other methods are single points at its structures. A molecule H–Y splits across a bond M–X, to give M–Y and X–H. It reacts, with no second one to help it, and energies have no zero-point term. A top is a path's highest saddle, and its barrier counts from the lowest minimum found before it, inside the film. A lowest value is among the few bonds that DFT repeated, and a typical one is a mean over about three near the potential's median. Energies over the free gas include the strain of making room in a cell of fixed volume, which a surface would spare, and which can outweigh the bonds' own energies in a dense film or for a large molecule. At a metal, Y usually ends among several cations, of which M is only one and needn't be the nearest, so a film's different bonds can give much the same products. In a silicate X may have no second Si, so that the reaction there cuts no bridge between two Si. These reactions missed our thin check against measurements: the lowest energies of reaction were about 1.1 eV (530%) too low, the measured ones lay between our lowest and typical ones, and one of three orders was wrong. In small molecules all four functionals put such tops about 0.2 eV (15%) under CCSD(T)'s, so their agreement doesn't bound the error. A typical value is also unsure by about 0.2 eV (11 to 27%), from the choice of bonds. In films with a metal, a harder search moved values by up to 0.4 eV (about half their size), and a large molecule's typical ones by far more."], "members": [{"member": "H₂", "note": "H₂ might instead reduce the cations, with both H on O, which wasn't searched, and may end far lower. M and X stay bonded.", "r²SCAN+rVV10": -0.75, "r²SCAN": -0.61, "rev-vdW-DF2": -0.67, "PBE0-D3(BJ)": -0.85}, {"member": "NH₃", "r²SCAN+rVV10": -0.95, "r²SCAN": -0.6, "rev-vdW-DF2": -0.62, "PBE0-D3(BJ)": -1.02}, {"member": "H₂O", "note": "M and X stay bonded.", "r²SCAN+rVV10": -1.64, "r²SCAN": -1.38, "rev-vdW-DF2": -1.15, "PBE0-D3(BJ)": -1.65}, {"member": "CH₃OH", "r²SCAN+rVV10": 0.19, "r²SCAN": 0.76, "rev-vdW-DF2": 0.65, "PBE0-D3(BJ)": 0.2}, {"member": "HF", "note": "M and X stay bonded.", "r²SCAN+rVV10": -1.84, "r²SCAN": -1.65, "rev-vdW-DF2": -1.29, "PBE0-D3(BJ)": -1.78}, {"member": "HCl", "note": "M and X stay bonded.", "r²SCAN+rVV10": -0.51, "r²SCAN": -0.12, "rev-vdW-DF2": -0.05, "PBE0-D3(BJ)": -0.72}, {"member": "HBr", "note": "M and X stay bonded.", "r²SCAN+rVV10": -0.14, "r²SCAN": 0.34, "rev-vdW-DF2": 0.11, "PBE0-D3(BJ)": -0.31}], "agreement": {"margin": 0.1, "all methods": {"on_each_member's_sign": {"agree": 5, "disagree": 1, "too_close_to_tell": 1}, "on_each_pair's_order": {"agree": 20, "disagree": 0, "too_close_to_tell": 1}}, "r²SCAN against r²SCAN+rVV10": {"on_each_member's_sign": {"agree": 6, "disagree": 1}, "on_each_pair's_order": {"agree": 20, "disagree": 0, "too_close_to_tell": 1}, "mean_difference": 0.34, "mean_absolute_difference_as_percent_of_the_mean_size": 39.5, "mean_absolute_difference_in_changes_between_members_as_percent_of_their_mean_size": 21.0}, "rev-vdW-DF2 against r²SCAN+rVV10": {"on_each_member's_sign": {"agree": 5, "disagree": 1, "too_close_to_tell": 1}, "on_each_pair's_order": {"agree": 20, "disagree": 0, "too_close_to_tell": 1}, "mean_difference": 0.374, "mean_absolute_difference_as_percent_of_the_mean_size": 43.5, "mean_absolute_difference_in_changes_between_members_as_percent_of_their_mean_size": 21.2}, "PBE0-D3(BJ) against r²SCAN+rVV10": {"on_each_member's_sign": {"agree": 7, "disagree": 0}, "on_each_pair's_order": {"agree": 21, "disagree": 0}, "mean_difference": -0.07, "mean_absolute_difference_as_percent_of_the_mean_size": 10.5, "mean_absolute_difference_in_changes_between_members_as_percent_of_their_mean_size": 13.2}}}, {"quantity": "a typical top over the free gas, in eV", "methods_and_checks": ["Plane-wave PAW DFT in VASP 6.6.1, at Γ, in periodic amorphous cells with no surface, which a learned potential quenched or annealed and DFT relaxed. The learned potential PET-MAD searched the bonds, and r²SCAN+rVV10 repeated a few. The other methods are single points at its structures. A molecule H–Y splits across a bond M–X, to give M–Y and X–H. It reacts, with no second one to help it, and energies have no zero-point term. A top is a path's highest saddle, and its barrier counts from the lowest minimum found before it, inside the film. A lowest value is among the few bonds that DFT repeated, and a typical one is a mean over about three near the potential's median. Energies over the free gas include the strain of making room in a cell of fixed volume, which a surface would spare, and which can outweigh the bonds' own energies in a dense film or for a large molecule. At a metal, Y usually ends among several cations, of which M is only one and needn't be the nearest, so a film's different bonds can give much the same products. In a silicate X may have no second Si, so that the reaction there cuts no bridge between two Si. These reactions missed our thin check against measurements: the lowest energies of reaction were about 1.1 eV (530%) too low, the measured ones lay between our lowest and typical ones, and one of three orders was wrong. In small molecules all four functionals put such tops about 0.2 eV (15%) under CCSD(T)'s, so their agreement doesn't bound the error. A typical value is also unsure by about 0.2 eV (11 to 27%), from the choice of bonds. In films with a metal, a harder search moved values by up to 0.4 eV (about half their size), and a large molecule's typical ones by far more."], "members": [{"member": "H₂", "note": "It's over 1 bond. The potential found a path of this reaction's own at only 9 of 24 random bonds. M and X stay bonded.", "r²SCAN+rVV10": 2.1, "r²SCAN": 2.24, "rev-vdW-DF2": 2.08, "PBE0-D3(BJ)": 2.13}, {"member": "NH₃", "note": "It's over 3 bonds. M and X stay bonded at 1 of them. A doubt at one of them: With the gas taken from the path's start, the film relaxes to a form 0.14 eV over its first, so energies over the bare film may be too high by as much, and the barrier off by as much.", "r²SCAN+rVV10": 2.75, "r²SCAN": 3.09, "rev-vdW-DF2": 3.08, "PBE0-D3(BJ)": 2.49}, {"member": "H₂O", "note": "It's over 3 bonds. The potential found a path of this reaction's own at only 8 of 24 random bonds. M and X stay bonded at 2 of them. A doubt at one of them: With the gas taken from the path's start, the film relaxes to a form 0.40 eV over its first, so energies over the bare film may be too high by as much, and the barrier off by as much.", "r²SCAN+rVV10": 1.87, "r²SCAN": 2.17, "rev-vdW-DF2": 2.09, "PBE0-D3(BJ)": 1.94}, {"member": "CH₃OH", "note": "Of the 3 typical bonds studied, the molecule falls apart with no barrier once it's put there at 1 and falls apart from a start with the bond already open at 2."}, {"member": "HF", "note": "Of the 3 typical bonds studied, the molecule splits at another bond first at 2 and falls apart with no barrier once it's put there at 1."}, {"member": "HCl", "note": "Of the 3 typical bonds studied, the molecule falls apart from a start with the bond already open at 2 and falls apart with no barrier once it's put there at 1."}, {"member": "HBr", "note": "Of the 3 typical bonds studied, the molecule falls apart from a start with the bond already open at 2."}], "agreement": {"margin": 0.1, "all methods": {"on_each_member's_sign": {"agree": 3, "disagree": 0}, "on_each_pair's_order": {"agree": 2, "disagree": 0, "too_close_to_tell": 1}}, "r²SCAN against r²SCAN+rVV10": {"on_each_member's_sign": {"agree": 3, "disagree": 0}, "on_each_pair's_order": {"agree": 2, "disagree": 0, "too_close_to_tell": 1}, "mean_difference": 0.26, "mean_absolute_difference_as_percent_of_the_mean_size": 11.6, "mean_absolute_difference_in_changes_between_members_as_percent_of_their_mean_size": 22.7}, "rev-vdW-DF2 against r²SCAN+rVV10": {"on_each_member's_sign": {"agree": 3, "disagree": 0}, "on_each_pair's_order": {"agree": 2, "disagree": 0, "too_close_to_tell": 1}, "mean_difference": 0.177, "mean_absolute_difference_as_percent_of_the_mean_size": 8.5, "mean_absolute_difference_in_changes_between_members_as_percent_of_their_mean_size": 39.8}, "PBE0-D3(BJ) against r²SCAN+rVV10": {"on_each_member's_sign": {"agree": 3, "disagree": 0}, "on_each_pair's_order": {"agree": 3, "disagree": 0}, "mean_difference": -0.0533, "mean_absolute_difference_as_percent_of_the_mean_size": 5.4, "mean_absolute_difference_in_changes_between_members_as_percent_of_their_mean_size": 37.5}}}, {"quantity": "a typical energy of reaction, in eV", "methods_and_checks": ["Plane-wave PAW DFT in VASP 6.6.1, at Γ, in periodic amorphous cells with no surface, which a learned potential quenched or annealed and DFT relaxed. The learned potential PET-MAD searched the bonds, and r²SCAN+rVV10 repeated a few. The other methods are single points at its structures. A molecule H–Y splits across a bond M–X, to give M–Y and X–H. It reacts, with no second one to help it, and energies have no zero-point term. A top is a path's highest saddle, and its barrier counts from the lowest minimum found before it, inside the film. A lowest value is among the few bonds that DFT repeated, and a typical one is a mean over about three near the potential's median. Energies over the free gas include the strain of making room in a cell of fixed volume, which a surface would spare, and which can outweigh the bonds' own energies in a dense film or for a large molecule. At a metal, Y usually ends among several cations, of which M is only one and needn't be the nearest, so a film's different bonds can give much the same products. In a silicate X may have no second Si, so that the reaction there cuts no bridge between two Si. These reactions missed our thin check against measurements: the lowest energies of reaction were about 1.1 eV (530%) too low, the measured ones lay between our lowest and typical ones, and one of three orders was wrong. In small molecules all four functionals put such tops about 0.2 eV (15%) under CCSD(T)'s, so their agreement doesn't bound the error. A typical value is also unsure by about 0.2 eV (11 to 27%), from the choice of bonds. In films with a metal, a harder search moved values by up to 0.4 eV (about half their size), and a large molecule's typical ones by far more."], "members": [{"member": "H₂", "note": "It's over 1 bond. The potential found a path of this reaction's own at only 9 of 24 random bonds. M and X stay bonded.", "r²SCAN+rVV10": 1.07, "r²SCAN": 1.21, "rev-vdW-DF2": 1.04, "PBE0-D3(BJ)": 1.05}, {"member": "NH₃", "note": "It's over 3 bonds. M and X stay bonded at 1 of them. A doubt at one of them: With the gas taken from the path's start, the film relaxes to a form 0.14 eV over its first, so energies over the bare film may be too high by as much, and the barrier off by as much.", "r²SCAN+rVV10": 1.96, "r²SCAN": 2.3, "rev-vdW-DF2": 2.34, "PBE0-D3(BJ)": 1.72}, {"member": "H₂O", "note": "It's over 3 bonds. The potential found a path of this reaction's own at only 8 of 24 random bonds. M and X stay bonded at 2 of them. A doubt at one of them: With the gas taken from the path's start, the film relaxes to a form 0.40 eV over its first, so energies over the bare film may be too high by as much, and the barrier off by as much.", "r²SCAN+rVV10": 0.68, "r²SCAN": 0.97, "rev-vdW-DF2": 1.05, "PBE0-D3(BJ)": 0.7}, {"member": "CH₃OH", "note": "It's over 3 bonds. The potential found a path of this reaction's own at only 10 of 24 random bonds. M and X stay bonded at 1 of them. A doubt at one of them: With the gas taken from the path's start, the film relaxes to a form 1.48 eV over its first, so energies over the bare film may be too high by as much. A doubt at one of them: With the gas taken from the path's start, the film relaxes to a form 1.63 eV over its first, so energies over the bare film may be too high by as much.", "r²SCAN+rVV10": 2.85, "r²SCAN": 3.41, "rev-vdW-DF2": 3.33, "PBE0-D3(BJ)": 2.79}, {"member": "HF", "note": "It's over 3 bonds. The potential found a path of this reaction's own at only 9 of 24 random bonds. M and X stay bonded at 2 of them.", "r²SCAN+rVV10": 0.21, "r²SCAN": 0.42, "rev-vdW-DF2": 0.72, "PBE0-D3(BJ)": 0.25}, {"member": "HCl", "note": "It's over 3 bonds. The potential found a path of this reaction's own at only 13 of 24 random bonds. M and X stay bonded at 2 of them. A doubt at one of them: With the gas taken from the path's start, the film relaxes to a form 0.40 eV over its first, so energies over the bare film may be too high by as much. A doubt at one of them: With the gas taken from the path's start, the film relaxes to a form 2.42 eV over its first, so energies over the bare film may be too high by as much.", "r²SCAN+rVV10": 2.19, "r²SCAN": 2.61, "rev-vdW-DF2": 2.42, "PBE0-D3(BJ)": 2.01}, {"member": "HBr", "note": "It's over 3 bonds. The potential found a path of this reaction's own at only 6 of 24 random bonds. A doubt at one of them: With the gas taken from the path's start, the film relaxes to a form 0.40 eV over its first, so energies over the bare film may be too high by as much, and the barrier off by as much.", "r²SCAN+rVV10": 2.29, "r²SCAN": 2.74, "rev-vdW-DF2": 2.6, "PBE0-D3(BJ)": 1.88}], "agreement": {"margin": 0.1, "all methods": {"on_each_member's_sign": {"agree": 7, "disagree": 0}, "on_each_pair's_order": {"agree": 18, "disagree": 1, "too_close_to_tell": 2}}, "r²SCAN against r²SCAN+rVV10": {"on_each_member's_sign": {"agree": 7, "disagree": 0}, "on_each_pair's_order": {"agree": 20, "disagree": 0, "too_close_to_tell": 1}, "mean_difference": 0.344, "mean_absolute_difference_as_percent_of_the_mean_size": 21.4, "mean_absolute_difference_in_changes_between_members_as_percent_of_their_mean_size": 15.3}, "rev-vdW-DF2 against r²SCAN+rVV10": {"on_each_member's_sign": {"agree": 7, "disagree": 0}, "on_each_pair's_order": {"agree": 18, "disagree": 0, "too_close_to_tell": 3}, "mean_difference": 0.321, "mean_absolute_difference_as_percent_of_the_mean_size": 20.5, "mean_absolute_difference_in_changes_between_members_as_percent_of_their_mean_size": 17.9}, "PBE0-D3(BJ) against r²SCAN+rVV10": {"on_each_member's_sign": {"agree": 7, "disagree": 0}, "on_each_pair's_order": {"agree": 20, "disagree": 0, "too_close_to_tell": 1}, "mean_difference": -0.121, "mean_absolute_difference_as_percent_of_the_mean_size": 8.6, "mean_absolute_difference_in_changes_between_members_as_percent_of_their_mean_size": 16.6}}}]}